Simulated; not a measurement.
{"formula": "CoPO3F·3H2O", "space_group": "P-1", "property": "electric field gradients and quadrupole couplings", "method": {"name": "r²SCAN+U+rVV10 (U = 2.3 eV on Co)", "program": "dft", "known_error": "In our tests on 74 crystals, none a known magnet or with a U, 83 quadrupole couplings lay typically 10% from the measured ones, but small ones can be far off, and in four salts with nearly degenerate d orbitals Fe's Mössbauer splittings were mostly 1.6 to 3 times too large."}, "notes": ["The gradients are for atoms at rest. Vzz is the tensor's principal value of largest size. A coupling is the size of eQVzz/h, for the isotope's tabulated quadrupole moment Q (Stone, IAEA, INDC(NDS)-0833, 2021). A site's number counts its element's sites in the structure's order.", "The gradients are those of the magnetic state, whose order, uneven filling of the orbitals or slight distortion can give a site a gradient or an asymmetry that the structure's symmetry forbids. Where it makes a site's atoms differ, the largest is given. An NQR line leaves out the hyperfine field of that order, which would split it.", "Our tests had no ²H. Where water or a CH₃, NH₃ or NH₄ group turns, a measured coupling is an average, and can be far smaller.", "The remaining notes are on the crystal's structure and ground state.", "In our tests on oxides, the gap in r²SCAN with a U missed measured ones by 0.5 eV on average, and was about as often too wide as too narrow.", "r²SCAN+U+rVV10 can choose the wrong magnetic order, or give one to a crystal that really has none."], "caution": "Some of these results are doubtful; see the notes after them.", "structure": {"cell": {"a": 4.742, "b": 5.565, "c": 10.159, "alpha": 96.27, "beta": 99.59, "gamma": 92.11}, "sites": [["Co", "1a", 0, 0, 0], ["Co", "1f", 0.5, 0, 0.5], ["H", "2i", 0.0082, 0.7567, 0.3978], ["H", "2i", 0.0299, 0.1952, 0.3833], ["H", "2i", 0.1425, 0.5378, 0.9018], ["H", "2i", 0.2335, 0.5535, 0.4208], ["H", "2i", 0.2548, 0.1773, 0.2864], ["H", "2i", 0.3623, 0.746, 0.8882], ["P", "2i", 0.4332, 0.173, 0.8068], ["O", "2i", 0.1606, 0.7109, 0.8909], ["O", "2i", 0.1922, 0.7195, 0.4517], ["O", "2i", 0.2212, 0.2335, 0.8992], ["O", "2i", 0.2313, 0.2292, 0.3802], ["O", "2i", 0.2959, 0.121, 0.6592], ["O", "2i", 0.3631, 0.02, 0.1511], ["F", "2i", 0.3756, 0.5859, 0.1836]], "relaxed_in": "r²SCAN+U+rVV10 (U = 2.3 eV on Co)", "starting_structure": "a calculated one from the Materials Project"}, "values": {"sites": {"Co1": {"Vzz_1e21_V_per_m2": 10.1, "asymmetry": 0.48, "Vzz_axis": "at 57° to its shortest bond (to O)", "isotope": "59Co", "quadrupole_coupling_size_MHz": 102, "highest_NQR_line_MHz": 21.4}, "Co2": {"Vzz_1e21_V_per_m2": -10.1, "asymmetry": 0.92, "Vzz_axis": "at 75° to its shortest bond (to O)", "isotope": "59Co", "quadrupole_coupling_size_MHz": 102, "highest_NQR_line_MHz": 19.9}, "H1": {"Vzz_1e21_V_per_m2": 2.97, "asymmetry": 0.14, "isotope": "2H", "quadrupole_coupling_size_MHz": 0.205, "highest_NQR_line_MHz": 0.161}, "H2": {"Vzz_1e21_V_per_m2": 3.85, "asymmetry": 0.07, "isotope": "2H", "quadrupole_coupling_size_MHz": 0.266, "highest_NQR_line_MHz": 0.205}, "H3": {"Vzz_1e21_V_per_m2": 3.29, "asymmetry": 0.13, "isotope": "2H", "quadrupole_coupling_size_MHz": 0.227, "highest_NQR_line_MHz": 0.178}, "H4": {"Vzz_1e21_V_per_m2": 3.41, "asymmetry": 0.12, "isotope": "2H", "quadrupole_coupling_size_MHz": 0.236, "highest_NQR_line_MHz": 0.184}, "H5": {"Vzz_1e21_V_per_m2": 3.03, "asymmetry": 0.12, "isotope": "2H", "quadrupole_coupling_size_MHz": 0.209, "highest_NQR_line_MHz": 0.163}, "H6": {"Vzz_1e21_V_per_m2": 3.69, "asymmetry": 0.12, "isotope": "2H", "quadrupole_coupling_size_MHz": 0.255, "highest_NQR_line_MHz": 0.199}, "P": {"Vzz_1e21_V_per_m2": 7.2, "asymmetry": 0.16}, "O1": {"Vzz_1e21_V_per_m2": -13.4, "asymmetry": 0.71, "isotope": "17O", "quadrupole_coupling_size_MHz": 8.3, "highest_NQR_line_MHz": 2.3}, "O2": {"Vzz_1e21_V_per_m2": -13.0, "asymmetry": 0.69, "isotope": "17O", "quadrupole_coupling_size_MHz": 8.04, "highest_NQR_line_MHz": 2.24}, "O3": {"Vzz_1e21_V_per_m2": 8.74, "asymmetry": 0.43, "isotope": "17O", "quadrupole_coupling_size_MHz": 5.41, "highest_NQR_line_MHz": 1.57}, "O4": {"Vzz_1e21_V_per_m2": -11.4, "asymmetry": 0.93, "isotope": "17O", "quadrupole_coupling_size_MHz": 7.06, "highest_NQR_line_MHz": 1.89}, "O5": {"Vzz_1e21_V_per_m2": 8.5, "asymmetry": 0.24, "isotope": "17O", "quadrupole_coupling_size_MHz": 5.26, "highest_NQR_line_MHz": 1.56}, "O6": {"Vzz_1e21_V_per_m2": 8.65, "asymmetry": 0.17, "isotope": "17O", "quadrupole_coupling_size_MHz": 5.35, "highest_NQR_line_MHz": 1.6}, "F": {"Vzz_1e21_V_per_m2": 16.6, "asymmetry": 0.03}}}, "ground_state": {"method": "r²SCAN+U+rVV10", "program": "dft", "energy_above_hull_meV_per_atom": 3, "magnetic_order": "ferrimagnetic"}, "notes_on_the_results": {"notes": ["By Löwdin's projections, Co1's d orbitals hold 7.20 electrons, and dxy + dx²−y² − (dxz + dyz)/2 − dz² is +0.39, with z along the axis of Vzz; Co2's d orbitals hold 7.22 electrons, and dxy + dx²−y² − (dxz + dyz)/2 − dz² is −0.46, with z along the axis of Vzz. These counts move charge from anions to cations, so they compare only between sites with like neighbours, and to about 0.03 electron. A positive imbalance makes Vzz more positive, but uneven p orbitals, which aren't counted, often outweigh it.", "Where the asymmetry is near 1, Vzz's sign and axis say little.", "The remaining notes are on the crystal's structure and ground state.", "Its opposed Co moments are equal, as in an antiferromagnet, and it counts as ferrimagnetic only because no symmetry relates their sites.", "The electrons with a U may settle in several states, and this is the lowest that a search found in this cell."]}, "run_times": {"this_property": ["r²SCAN+U+rVV10 single point with electric field gradients (30 atoms, 192 k-points, spin-polarised): 78 s on 16 vCPUs (AMD EPYC).", "r²SCAN+U+rVV10 single point (30 atoms, 192 k-points, spin-polarised): 1.9 min on 16 vCPUs (AMD EPYC).", "Together these used 50 vCPU-minutes."]}}